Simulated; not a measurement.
{"formula": "Y6SiAs2Te3", "space_group": "C2/m", "property": "orbital make-up of the electronic states", "method": {"name": "r²SCAN+rVV10, with Löwdin's projections of the states", "program": "our DFT code", "known_error": "In our tests on 61 crystals, our DFT code and VASP agreed within 0.05 eV on a centre and 1 point on a share nine times in ten, but another choice of orbitals often changes a share by 10 to 60% of itself, and typically moves a centre by 0.1 eV, or by 0.3 for an early metal's d and 0.7 for a metal's p."}, "notes": ["Our DFT code projects the states on free atoms' orbitals, made orthogonal by Löwdin's method, and our own script averages over energy, so counts and shares are approximate.", "A shell's centre is the mean energy of the middle 80% of its filled states, over all its element's atoms, and its marks are the means around their 10% and 90% points. Its count includes its share of the bonds, so a formally empty shell has one too.", "Energies are from the Fermi level, and states are counted down to −17 eV. A shell may have gaps between its marks, so its centre is a mean and needn't be a level. Weight in a distant band can pull a mark far out, and the centre too.", "Densities of states are of both spins, and are converged to about 5%, except beside narrow peaks and in dips. Those at the Fermi level are averaged over about 0.1 eV, so beside a steep edge they take in its tail.", "The rest of the states lies in shells that aren't named, such as most elements' outer s, or in no orbital, as between the atoms. Most metals' empty p shells aren't projected on, so their neighbours' counts and shares take in part of that weight.", "The d shell of Y is wide enough to take in part of the neighbours' states, so its weight in the filled states and at the Fermi level can be too high.", "These states are calculated without spin–orbit coupling, which would split Te 5p."], "structure": {"cell": {"a": 18.566, "b": 4.194, "c": 8.546, "beta": 104.73}, "sites": [["Y", "4i", 0.1576, 0, 0.0976], ["Y", "4i", 0.1731, 0, 0.5666], ["Y", "4i", 0.4947, 0, 0.7705], ["Si", "2a", 0, 0, 0], ["As", "4i", 0.3329, 0, 0.6656], ["Te", "2c", 0, 0, 0.5], ["Te", "4i", 0.3317, 0, 0.1671]], "relaxed_in": "r²SCAN+rVV10", "starting_structure": "a calculated one from the Alexandria database"}, "values": {"filled_shells": {"Y 4d": {"electrons_per_atom": 2.0, "centre_eV": null, "lower_mark_eV": null, "upper_mark_eV": -0.7}, "Si 3p": {"electrons_per_atom": 3.3, "centre_eV": -1.92, "lower_mark_eV": -3.5, "upper_mark_eV": -1.4}, "As 4s": {"electrons_per_atom": 1.5, "centre_eV": -11.31, "lower_mark_eV": -11.5, "upper_mark_eV": -11.0}, "As 4p": {"electrons_per_atom": 4.0, "centre_eV": -3.23, "lower_mark_eV": -4.6, "upper_mark_eV": -2.4}, "Te 5s": {"electrons_per_atom": 1.6, "centre_eV": -12.39, "lower_mark_eV": -12.8, "upper_mark_eV": -11.8}, "Te 5p": {"electrons_per_atom": 4.6, "centre_eV": -4.02, "lower_mark_eV": -5.2, "upper_mark_eV": -2.6}}, "states_at_the_fermi_level_per_eV_per_atom": 0.33, "mean_states_per_eV_per_atom_in_ranges_from_the_fermi_level": {"−1.5 to 0 eV": 0.17, "−0.3 to 0 eV": 0.28, "0 to 0.3 eV": 0.35, "0 to 1.5 eV": 0.47}, "shares_at_the_fermi_level_percent": {"Y 4d": 84, "Te 5p": 6, "As 4p": 3, "Si 3p": 2, "the rest": 5}, "states_at_the_fermi_level_per_eV_per_atom_of_its_element": {"Y 4d": 0.56, "Si 3p": 0.094, "As 4s": 0.003, "As 4p": 0.061, "Te 5s": 0.003, "Te 5p": 0.078}}, "ground_state": {"method": "r²SCAN+rVV10", "program": "our DFT code", "energy_above_hull_meV_per_atom": 3, "magnetic_order": "none"}, "notes_on_the_results": {"notes": ["Part of Y 4d lies far down, among the s bands, which pull its lower mark down to −8.7 eV, and can pull its centre too, which comes out at −3.22 eV, so neither is given as a value.", "Within 1.5 eV of the Fermi level the density of states, per eV and atom and averaged over about 0.1 eV, is highest (0.69) at the upper end of that range. Within 1.5 eV of the Fermi level it is lowest (0.072) at −0.95 eV."]}, "run_times": {"this_property": ["Our DFT code, r²SCAN+rVV10 single point with density of states (12 atoms, 405 k-points, 2,048-point k-mesh for the density of states): 93 s on 16 vCPUs (AMD EPYC)."]}}